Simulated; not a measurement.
{"formula": "AlPS4", "space_group": "P-42c", "property": "point defect", "of": {"defect": "S vacancy"}, "method": {"name": "r²SCAN+rVV10 supercell at one k-point, searched from several starting structures in PBEsol, corrected for its size, and set against HSE06's band edges", "program": "VASP 6.6.1, with our DFT code for the band edges and the permittivity, and pydefect 0.10.1 for the correction", "known_error": "Seven anion vacancies' levels were 0.6 eV from measured ones on average; formation energies were 0.5 eV off for Schottky and Frenkel pairs, nearly all in halides, and a like calculation of neutral oxygen vacancies was 0.8 eV off."}, "notes": ["Charges from +2 to −2 were calculated, in a supercell of 48 atoms whose images lie 11.4 Å apart. There, at one mean-value k-point, away from Γ, VASP relaxed 17 defect structures with PBEsol, and then, with r²SCAN+rVV10, the best at each charge that the defect held. A relaxation stops, often at its first step in the second functional, once it is predicted to gain under 4 meV more in the first or 8 meV in the second, and that gain is counted. One that runs out of steps may have up to 50 meV left. The size correction (after Kumagai and Oba) uses a static permittivity of 4.8 to 5.8 by axis.", "The remaining notes are on the crystal's structure and ground state.", "The gap in r²SCAN+rVV10 is typically 20 to 30% too narrow, by our tests."], "caution": "Some of these results are doubtful; see the notes after them.", "structure": {"cell": {"a": 5.678, "c": 8.967}, "sites": [["Al", "2a", 0, 0, 0.25], ["P", "2b", 0.5, 0, 0.25], ["S", "8n", 0.2042, 0.2764, 0.6235]], "relaxed_in": "r²SCAN+rVV10", "starting_structure": "a calculated one from the Materials Project"}, "values": {"host_band_gap_eV": 3.73, "stable_charges": [1, 0, -2], "transition_levels": [{"charges": "+1/0", "above_valence_band_eV": 0.66, "below_conduction_band_eV": 3.06}, {"charges": "0/-2", "above_valence_band_eV": 2.75, "below_conduction_band_eV": 0.97}], "formation_energy_with_fermi_level_at_valence_band_top_eV": {"+2": null, "+1": null, "0": 1.69, "-1": 4.55, "-2": 7.2}, "formation_energy_with_fermi_level_in_mid_gap_eV": 1.69, "growth_for_these_energies": {"favours_the_defect": "most", "chemical_potentials_from_elements_at_0_K_eV": {"S": -0.24}, "in_equilibrium_with": ["solid Al₂S₃ from the Materials Project", "solid Al₄(P₂S₆)₃ from the Materials Project"]}, "opposite_growth": {"chemical_potentials_from_elements_at_0_K_eV": {"S": 0.0}, "in_equilibrium_with": ["elemental S"], "adds_to_formation_energy_eV": 0.24}, "unpaired_electrons": {"+1": 1, "0": 0, "-2": 0}}, "ground_state": {"method": "r²SCAN+rVV10", "program": "our DFT code", "energy_above_hull_meV_per_atom": 0, "magnetic_order": "none"}, "notes_on_the_results": {"notes": ["Aligned by the mean electrostatic potential, HSE06's valence-band top lies 0.45 eV below r²SCAN+rVV10's, and its conduction-band bottom 0.34 eV above r²SCAN+rVV10's, whose gap is 2.94 eV with the supercell's settings. Unless it is said below, a deep level stays put while those edges move, so its depth changes by that edge's shift.", "The level (0/−2) takes more than one electron at once (negative U), and there the charge −1 lies 0.11 eV higher.", "At a charge of +1, with one unpaired electron and 91% of the atoms' spin on one P and three S, one Al atom nearby moves 1.4 Å away from the site, and then has 4 S at 2.23 to 2.41 Å. At a charge of 0, one Al atom nearby moves 1.3 Å away from the site, and then has 4 S at 2.18 to 2.45 Å. At a charge of −2, one S atom nearby moves 2.0 Å, to lie between two empty sites, and then has 2 Al at 2.19 Å.", "At a charge of +2 it or the atoms near it can rearrange, but the best such structure that was found didn't come out stable: one Al atom nearby moves 1.7 Å away from the site, and then has 5 S at 2.23 to 2.57 Å.", "At a charge of 0 and −2 at least one starting structure didn't settle, or rearranged the whole cell, and is left out.", "Where this defect's charge is +2, +1, −1 or −2, an atom has left its site, or a carrier lies some way off, so the defect has no clear centre. The size correction's point charge is then put at whichever of several places, among the defect's parts, makes the correction largest. One point charge describes so extended a defect only roughly, so those energies and their levels are less sure.", "With the Fermi level less than 0.13 eV below the conduction-band bottom its energy is below zero, so it would form until it had pushed the Fermi level back.", "The size correction reaches 1.7 eV, so the energy at a charge of −2 is less sure. Only the nearest neighbours are listed, so longer bonds may be left out. HSE06 often makes so wide a gap too narrow, by a few tenths of an eV or, in the widest, by over 2 eV, so levels may lie further from one edge or both than is given, and one just inside the true gap may be missed. The edges' error also passes into the formation energies of charged states, and of those with a shallow or localised carrier.", "At one or more charges, the potentials at the distant atoms, on which the correction for the supercell's size is aligned, disagree among themselves. So that correction is unusually uncertain there, and the values that it's likeliest to spoil aren't given."]}, "run_times": {"this_property": ["Our DFT code, r²SCAN single point, 2 runs (12 atoms): 7 s (36 k-points) and 13 s (150 k-points) on 4 vCPUs (AMD EPYC).", "Our DFT code, r²SCAN single point with band energies, 4 runs (12 atoms): from 8 s (64 k-points, bands at 4 k-points) to 15 s (36 k-points, bands at 44 k-points) on 4 vCPUs (AMD EPYC), summing to 43 s.", "Our DFT code, HSE06 single point with band energies (12 atoms, 32 k-points, bands at 2 k-points): 41 s on 16 vCPUs (AMD EPYC).", "Our DFT code, r²SCAN DFPT Γ-point phonons, permittivity and Born charges with their ground state (12 atoms, 36 k-points, further k-points of its own for the field's response): 16 s on 16 vCPUs (AMD EPYC).", "pydefect, finite-size charge corrections, 18 runs: 1 to 2 s each on 4 vCPUs, summing to 35 s.", "Its runs, timed or not, include those on the perfect crystal, and any on an element, but not those behind its hull of competing phases."]}}